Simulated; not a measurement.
{"formula": "BaAl2(P2O7)2", "space_group": "P-1", "property": "electric field gradients and quadrupole couplings", "method": {"name": "r²SCAN", "program": "dft", "known_error": "In our tests on 74 crystals, 83 quadrupole couplings of various elements lay typically 10% from the measured ones, and within 25% four times in five, though small ones can be far off."}, "notes": ["The gradients are for atoms at rest. Vzz is the tensor's principal value of largest size. A coupling is the size of eQVzz/h, for the isotope's tabulated quadrupole moment Q (Stone, IAEA, INDC(NDS)-0833, 2021). A site's number counts its element's sites in the structure's order.", "The remaining notes are on the crystal's structure and ground state.", "The gap in r²SCAN is typically 20 to 30% too narrow, by our tests."], "structure": {"cell": {"a": 6.041, "b": 6.088, "c": 7.778, "alpha": 96.59, "beta": 102.3, "gamma": 104.67}, "sites": [["Ba", "1a", 0, 0, 0], ["Al", "2i", 0.3775, 0.6907, 0.2293], ["P", "2i", 0.1808, 0.4648, 0.8073], ["P", "2i", 0.4881, 0.2444, 0.3372], ["O", "2i", 0.0747, 0.6762, 0.2627], ["O", "2i", 0.2259, 0.6382, 0.9772], ["O", "2i", 0.2464, 0.6144, 0.6593], ["O", "2i", 0.3238, 0.3692, 0.2371], ["O", "2i", 0.3328, 0.3001, 0.8288], ["O", "2i", 0.4293, 0.0077, 0.2225], ["O", "2i", 0.4789, 0.2409, 0.5271]], "relaxed_in": "r²SCAN", "starting_structure": "a guess, made by putting other elements into another crystal's structure, and relaxing or resizing it with learned potentials"}, "values": {"sites": {"Ba": {"Vzz_1e21_V_per_m2": 15.3, "asymmetry": 0.68, "isotope": "137Ba", "quadrupole_coupling_size_MHz": 87.1, "highest_NQR_line_MHz": 46.8}, "Al": {"Vzz_1e21_V_per_m2": -0.36, "asymmetry": 0.23, "Vzz_axis": "at 87° to its shortest bond (to O)", "isotope": "27Al", "quadrupole_coupling_size_MHz": 1.29, "highest_NQR_line_MHz": 0.384}, "P1": {"Vzz_1e21_V_per_m2": 4.4, "asymmetry": 0.2}, "P2": {"Vzz_1e21_V_per_m2": 4.94, "asymmetry": 0.38}, "O1": {"Vzz_1e21_V_per_m2": 9.88, "asymmetry": 0.12, "isotope": "17O", "quadrupole_coupling_size_MHz": 6.12, "highest_NQR_line_MHz": 1.83}, "O2": {"Vzz_1e21_V_per_m2": 9.72, "asymmetry": 0.37, "isotope": "17O", "quadrupole_coupling_size_MHz": 6.02, "highest_NQR_line_MHz": 1.76}, "O3": {"Vzz_1e21_V_per_m2": 12.6, "asymmetry": 0.55, "isotope": "17O", "quadrupole_coupling_size_MHz": 7.83, "highest_NQR_line_MHz": 2.23}, "O4": {"Vzz_1e21_V_per_m2": 9.49, "asymmetry": 0.41, "isotope": "17O", "quadrupole_coupling_size_MHz": 5.87, "highest_NQR_line_MHz": 1.71}, "O5": {"Vzz_1e21_V_per_m2": 9.34, "asymmetry": 0.56, "isotope": "17O", "quadrupole_coupling_size_MHz": 5.78, "highest_NQR_line_MHz": 1.65}, "O6": {"Vzz_1e21_V_per_m2": 10.0, "asymmetry": 0.06, "isotope": "17O", "quadrupole_coupling_size_MHz": 6.19, "highest_NQR_line_MHz": 1.86}, "O7": {"Vzz_1e21_V_per_m2": 10.3, "asymmetry": 0.17, "isotope": "17O", "quadrupole_coupling_size_MHz": 6.4, "highest_NQR_line_MHz": 1.91}}}, "ground_state": {"method": "r²SCAN", "program": "dft", "energy_above_hull_meV_per_atom": 0, "magnetic_order": "none"}, "notes_on_the_results": {"notes": ["By Löwdin's projections, Al's p orbital along the axis of Vzz holds 0.41 electrons, and the two across it 0.41 each on average. These counts move charge from anions to cations, so they compare only between sites with like neighbours, and to about 0.03 electron. In our tests an imbalance of under 0.2 electron followed the gradient poorly."]}, "run_times": {"this_property": ["r²SCAN single point with electric field gradients (21 atoms, 144 k-points): 10 s on 16 vCPUs (AMD EPYC).", "r²SCAN single point (21 atoms, 144 k-points): 13 s on 16 vCPUs (AMD EPYC).", "Together these used 6.1 vCPU-minutes."]}}